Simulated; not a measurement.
{"formula": "Ti2TaCo3", "space_group": "Imma", "property": "plasma frequency and Fermi velocity", "method": {"name": "r²SCAN", "program": "The DFT code and BoltzTraP2 26.3.1", "known_error": "In our tests on 28 metals, its plasma frequencies missed the measured ones by 13% in the median and were mostly too high, most of all in the magnets Fe and FeSn, at 1.7 and 2.6 times the measured."}, "notes": ["BoltzTraP2 interpolated the bands from 4232 irreducible k-points. The sums over the Fermi surface are at 300 K, without spin–orbit coupling. The plasma frequency is Drude's, unscreened. All electrons are taken to have one mean free path λ, which isn't calculated. Correlations that make electrons heavier are left out.", "These are the figures of the magnetic order that is given, and can change much with that order.", "The remaining notes are on the crystal's structure and ground state.", "r²SCAN puts the magnetic metals Cr, Fe and Co too low in energy beside many of their compounds, so one that has been made can seem unstable, most of all where that element is among its competing phases.", "r²SCAN can give a metal moments that are too large, or that the real one lacks, and can choose the wrong order."], "values": {"plasma_frequency_eV": 3.51, "rms_fermi_velocity_1e5_m_per_s": 3.29, "resistivity_times_mean_free_path_1e-16_ohm_m2": 14.7, "lowest_plasma_frequency_eV": 3.47, "highest_plasma_frequency_eV": 3.59, "resistivity_times_mean_free_path_along_best_axis_1e-16_ohm_m2": 14.2, "resistivity_times_mean_free_path_along_worst_axis_1e-16_ohm_m2": 15.0, "spin_polarisation_of_current_percent": 22}, "structure": {"cell": {"a": 4.259, "b": 6.046, "c": 12.79}, "sites": [["Ti", "4e", 0, 0.25, 0.1661], ["Ti", "4e", 0, 0.25, 0.5009], ["Ta", "4e", 0, 0.25, 0.832], ["Co", "4a", 0, 0, 0], ["Co", "8h", 0, 0.0076, 0.3353]], "relaxed_in": "r²SCAN", "starting_structure": "a calculated one from the Alexandria database"}, "ground_state": {"method": "r²SCAN", "program": "dft", "energy_above_hull_meV_per_atom": 11, "magnetic_order": "ferromagnetic"}, "notes_on_the_results": {"notes": ["The plasma frequency is 3.59 eV along c, 3.48 along a and 3.47 along b, with a root mean square of 3.51.", "The resistivity times λ is 14.2 × 10⁻¹⁶ Ω m² along b, 15.0 along a and 15.0 along c, with a harmonic mean of 14.7.", "The mean plasma frequency is 2.74 eV for the majority spin and 2.19 eV for the minority spin, which add in squares. In these sums the two spins have 0.50 and 0.09 states per eV and atom, with root-mean-square velocities of 2.80 and 5.22 × 10⁵ m/s. With one relaxation time, the current's spin polarisation is 22%, in favour of the majority spin."]}, "run_times": {"this_property": ["r²SCAN single point with band energies, 22 runs (12 atoms, 512 k-points, spin-polarised): from 24 s (bands at 93 k-points) to 2.0 min (bands at 423 k-points) on 16 vCPUs, summing to 17 min.", "BoltzTraP2, band interpolation and Boltzmann transport, 4 runs (12 atoms, 17 bands): from 8 s (93 irreducible k-points) to 18 s (1,455 irreducible k-points) on 4 vCPUs (AMD EPYC), summing to 44 s.", "BoltzTraP2, band interpolation and Boltzmann transport (12 atoms, 17 bands, 4,232 irreducible k-points): 63 s on 32 vCPUs (AMD EPYC).", "Together these used 5.2 vCPU-hours."]}}